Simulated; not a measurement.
{"formula": "SrLa2Te4", "space_group": "Cmcm", "property": "band gap under pressure", "method": {"name": "r²SCAN+rVV10, from cells of slightly less and more volume with the shape and atoms relaxed, at 0 K", "program": "dft", "known_error": "In our tests of r²SCAN on nine mostly stiff crystals without moments, the gap's dE/d ln V was on average 1.0 eV from the measured one and its dE/dP 7 meV per GPa, though a soft crystal's error per GPa can be many times that."}, "notes": ["The slopes leave out spin–orbit coupling, which can change them.", "The remaining notes are on the crystal's structure and ground state.", "Without spin–orbit coupling, a narrow gap in r²SCAN+rVV10 of a compound of Sb, Te, Hg or Tl can be too wide as well as too narrow.", "With spin–orbit coupling a gap in r²SCAN+rVV10 is usually too narrow, so it needn't be nearer the real one than the gap without."], "structure": {"cell": {"a": 4.563, "b": 15.027, "c": 15.546}, "sites": [["Sr", "4c", 0, 0.1147, 0.25], ["La", "8f", 0, 0.3655, 0.0701], ["Te", "4a", 0, 0, 0], ["Te", "4c", 0, 0.4587, 0.25], ["Te", "8f", 0, 0.2745, 0.6204]], "relaxed_in": "r²SCAN+rVV10", "starting_structure": "a calculated one from the Alexandria database"}, "values": {"gap_slope_with_pressure_meV_per_GPa": -64.2, "gap_slope_with_log_volume_eV": 2.6, "least_direct_gap_slope_with_log_volume_eV": 2.36, "hydrostatic_bulk_modulus_GPa": 40.5}, "ground_state": {"method": "r²SCAN+rVV10", "program": "dft", "energy_above_hull_meV_per_atom": 75, "band_gap_eV": 1.08, "band_gap_with_spin_orbit_eV": 0.9, "magnetic_order": "none"}, "notes_on_the_results": {"notes": ["With 2% less and more volume (steps of 0.02 in ln V), and the shape and atoms relaxed, the pressure changes by +0.85 and −0.78 GPa, which is a bulk modulus of 40.5 GPa. Each 1% of volume changes a by 0.29%, b by 0.35% and c by 0.37%.", "The r²SCAN+rVV10 gap changes by −53 meV when squeezed and by +51 meV when stretched, so dE/d ln V is 2.60 eV and dE/dP is −64.2 meV per GPa.", "The least direct gap changes by −48 meV when squeezed and by +46 meV when stretched, so its dE/d ln V is 2.36 eV and its dE/dP is −58.3 meV per GPa.", "The remaining notes are on the crystal's structure and ground state.", "The crystal lies 75 meV per atom above another structure of this formula, one built by analogy in space group I-42d."]}, "run_times": {"this_property": ["r²SCAN+rVV10 relaxation in a fixed cell, 8 runs (14 atoms, 80 k-points): from 19 s (1 step) to 50 s (2 steps) on 16 vCPUs (Intel Xeon), summing to 4.2 min.", "r²SCAN+rVV10 single point with band energies, 3 runs (14 atoms, 24 k-points, bands at 33 k-points): 14 to 21 s each on 16 vCPUs (Intel Xeon), summing to 55 s.", "Together these used 82 vCPU-minutes."]}}